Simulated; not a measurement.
{"film": "amorphous In–Zn oxide (In:Zn = 5:1)", "defect": "none", "method": "Plane-wave PAW DFT in VASP 6.6.1, with the potentials In_d, Ga_d_GW, Zn, O and H, at 450 eV, in a periodic amorphous cell of about 72 metal atoms, made self-consistent at the one k-point (¼, ¼, ¼). Each run begins with a rough one in PBEsol, which in a charged cell gives a BRMIX warning, as it starts from neutral atoms. Every run is a single point at a structure that r²SCAN relaxed in our DFT code, in a cell that a learned potential had quenched. r²SCAN and LAK are meta-GGAs, and HSE06 is a screened hybrid. A shift is a core electron's binding energy, as XPS sees it, less its element's mean in the perfect cell. An initial-state shift has no hole, and is that of the depth of r²SCAN's 1s level, for the metals too. A shift with the hole comes from the cost in total energy of taking an electron from one atom's O 1s, In 3d, Ga 2p or Zn 2p shell and out of the cell, while the valence electrons relax, without spin, and the atoms and the other core electrons are held. That cost less the 1s level's depth is set against its mean over eight O, or two atoms of that metal, drawn at random from the perfect cell, and the difference is added to the initial-state shift. So a cell's drawn atoms of one element have the same mean shift in every method, and the methods' agreement on the metals is partly by construction. The crystals were relaxed in r²SCAN in VASP, and then run likewise. In, Ga and Zn count as bonded to O within 2.65, 2.35 and 2.5 Å, and to H within 2.45, 2.2 and 2.25, and H to O within 1.3.", "film's_making": "The film is modelled by 7 cubic, periodic and stoichiometric cells of 174 atoms, with no surface and no hydrogen of their own. A learned potential cooled each from a melt, at 30 K/ps from 1,900 to 700 K, at no pressure. Most compositions were cooled more slowly, but those like this one then tend to crystallise. 1 more of this film's cells was dropped for beginning to crystallise. r²SCAN relaxed the cells to zero pressure, though a cube keeps a shear stress of about 1 GPa, and aged them: it put a vacancy (neutral, and +2) or a proton at each O, or a hydride beside each metal atom, relaxed, undid that and relaxed again, and kept any form that was over 0.04 eV lower with no O–O or metal–metal bond. A wider search can still find lower ones. A sputtered or ALD film isn't made so, and its structure may differ.", "known_errors": "An initial-state shift can have the wrong sign beside a defect: in our first 450 or so defects, r²SCAN's hole added 0.4 to 1.0 eV at a hydroxyl, and took 0.3 to 1.0 eV from a metal with trapped electrons, 0.2 ± 0.1 from a hydride's metal and 0.1 ± 0.2 from an O beside a vacancy. Beside a charged defect that was alone, with no free carriers, the shifts would be roughly 0.2 eV higher for each positive charge and lower for each negative one, which can be 100% of them, and that isn't added. The few drawn atoms leave the zero of the shifts with a hole unsure by about 0.04 eV, or 8% of a shift of 0.5 eV. In five defects' cells, a cutoff of 600 eV or four k-points moved r²SCAN's shifts by at most 0.01 eV, or 2% of their mean size. Between gases, such shifts were within about 5% of those of PySCF with all electrons, though each metal had only two or three gases. No larger cell was tried, and no second code has repeated a film.", "lab_check": "Against hydroxyls' measured O 1s shifts in eight crystalline hydroxides and oxyhydroxides, r²SCAN's were 14% (0.16 eV) off on average, mostly too small, which passes our bar of 25%. LAK's and HSE06's were 12% off. In amorphous InGaZnO₄, ZnGa₂O₄ and ZnAl₂O₄, seven separations of O 1s from a metal's line, less the same in that metal's own oxide, were 92% (0.23 eV) off in r²SCAN, which misses that bar, though the sources themselves scatter by 0.1 to 0.3 eV. The shifts of metal–metal bonds in GaSe and InSe had the right sign and were 33% too small, but are too few for a test. No shift at a vacancy or a hydride was checked.", "series": "XPS shifts: perfect cells of amorphous In–Zn oxide (In:Zn = 5:1)", "cell": {"name": "cell 2", "atoms": "In60 Zn12 O102", "side_Å": 13.31, "film's_density_g/cm³": 6.63}, "atoms": [{"line": "In 3d of atom 11", "neighbours": "O at 2.12, 2.13, 2.16, 2.23, 2.28 and 2.28 Å; nearest metal In at 2.97 Å", "initial-state_shift_in_r²SCAN_eV": 0.0, "shift_with_the_hole_eV": {"r²SCAN": -0.01, "LAK": 0.0, "HSE06": -0.02}}, {"line": "In 3d of atom 30", "neighbours": "O at 2.07, 2.09, 2.11, 2.11 and 2.23 Å; nearest metal Zn at 3.10 Å", "initial-state_shift_in_r²SCAN_eV": 0.03, "shift_with_the_hole_eV": {"r²SCAN": 0.04, "LAK": 0.03, "HSE06": 0.05}}, {"line": "Zn 2p of atom 61", "neighbours": "O at 1.87, 1.95, 2.01 and 2.08 Å; nearest metal In at 2.97 Å", "initial-state_shift_in_r²SCAN_eV": -0.34, "shift_with_the_hole_eV": {"r²SCAN": -0.31, "LAK": -0.31, "HSE06": -0.32}}, {"line": "Zn 2p of atom 69", "neighbours": "O at 1.89, 1.92, 2.00 and 2.01 Å; nearest metal In at 2.93 Å", "initial-state_shift_in_r²SCAN_eV": 0.02, "shift_with_the_hole_eV": {"r²SCAN": -0.01, "LAK": -0.01, "HSE06": 0.0}}, {"line": "O 1s of atom 75", "neighbours_(and_how_many_O_each_metal_has)": "Zn at 2.05 Å (4 O), In at 2.09 Å (6 O), In at 2.09 Å (6 O), In at 2.19 Å (6 O)", "initial-state_shift_in_r²SCAN_eV": 0.01, "shift_with_the_hole_eV": {"r²SCAN": 0.07, "LAK": 0.04, "HSE06": 0.07}}, {"line": "O 1s of atom 93", "neighbours_(and_how_many_O_each_metal_has)": "In at 2.09 Å (5 O), In at 2.11 Å (5 O), In at 2.35 Å (6 O), In at 2.39 Å (6 O)", "initial-state_shift_in_r²SCAN_eV": 0.62, "shift_with_the_hole_eV": {"r²SCAN": 0.53, "LAK": 0.58, "HSE06": 0.56}}, {"line": "O 1s of atom 105", "neighbours_(and_how_many_O_each_metal_has)": "In at 2.08 Å (6 O), In at 2.22 Å (6 O), Zn at 2.25 Å (5 O), In at 2.27 Å (6 O)", "initial-state_shift_in_r²SCAN_eV": -0.29, "shift_with_the_hole_eV": {"r²SCAN": -0.4, "LAK": -0.43, "HSE06": -0.41}}, {"line": "O 1s of atom 112", "neighbours_(and_how_many_O_each_metal_has)": "In at 2.05 Å (5 O), In at 2.06 Å (5 O), In at 2.14 Å (5 O)", "initial-state_shift_in_r²SCAN_eV": -0.33, "shift_with_the_hole_eV": {"r²SCAN": -0.21, "LAK": -0.21, "HSE06": -0.21}}, {"line": "O 1s of atom 125", "neighbours_(and_how_many_O_each_metal_has)": "Zn at 1.95 Å (4 O), In at 2.06 Å (5 O), In at 2.13 Å (6 O)", "initial-state_shift_in_r²SCAN_eV": -0.65, "shift_with_the_hole_eV": {"r²SCAN": -0.64, "LAK": -0.66, "HSE06": -0.69}}, {"line": "O 1s of atom 126", "neighbours_(and_how_many_O_each_metal_has)": "In at 2.07 Å (6 O), In at 2.07 Å (6 O), In at 2.15 Å (6 O)", "initial-state_shift_in_r²SCAN_eV": -0.23, "shift_with_the_hole_eV": {"r²SCAN": -0.22, "LAK": -0.2, "HSE06": -0.21}}, {"line": "O 1s of atom 142", "neighbours_(and_how_many_O_each_metal_has)": "In at 2.06 Å (5 O), In at 2.10 Å (5 O), In at 2.18 Å (5 O)", "initial-state_shift_in_r²SCAN_eV": -0.19, "shift_with_the_hole_eV": {"r²SCAN": -0.22, "LAK": -0.22, "HSE06": -0.22}}, {"line": "O 1s of atom 150", "neighbours_(and_how_many_O_each_metal_has)": "In at 2.08 Å (5 O), In at 2.11 Å (5 O), In at 2.27 Å (6 O), In at 2.27 Å (5 O)", "initial-state_shift_in_r²SCAN_eV": 0.44, "shift_with_the_hole_eV": {"r²SCAN": 0.47, "LAK": 0.49, "HSE06": 0.5}}], "initial-state_shifts_of_all_its_atoms_in_r²SCAN_eV": {"In": {"atoms": 60, "standard_deviation": 0.25, "least": -0.61, "most": 0.58, "mean_by_neighbours,_where_three_or_more_have_them": {"the 31 with 5 O": 0.06, "the 28 with 6 O": -0.06}}, "Zn": {"atoms": 12, "standard_deviation": 0.18, "least": -0.34, "most": 0.4, "mean_by_neighbours,_where_three_or_more_have_them": {"the 8 with 4 O": -0.07, "the 4 with 5 O": 0.15}}, "O": {"atoms": 102, "standard_deviation": 0.29, "least": -0.65, "most": 0.62, "mean_by_neighbours,_where_three_or_more_have_them": {"the 4 with In2Zn": -0.45, "the 4 with In2Zn2": 0.28, "the 23 with In3": -0.2, "the 30 with In3Zn": 0.05, "the 36 with In4": 0.16, "the 3 with InZn2": -0.47}}}, "mean_binding_energy_of_O_1s_less_a_metal_line's,_less_the_same_in_its_crystalline_oxide_eV": {"In 3d, against In₂O₃": {"r²SCAN": -0.16, "LAK": -0.17, "HSE06": -0.18}, "Zn 2p, against ZnO": {"r²SCAN": -0.41, "LAK": -0.35, "HSE06": -0.34}}, "mean_seconds_for_one_hole_on_16_vCPUs,_with_the_last_two_starting_from_r²SCAN's_orbitals": {"the start in PBEsol": 262, "r²SCAN": 393, "LAK": 541, "HSE06": 2621}, "run_times": ["r²SCAN ground state, with core levels and field gradients, in VASP (174 atoms): 627 s on 16 vCPUs (AMD EPYC).", "single points with a core hole in r²SCAN, then LAK, then HSE06, in VASP, 12 runs (174 atoms): 2,175 to 5,055 s each on 16 vCPUs (AMD EPYC, Intel Xeon).", "LAK ground state, with core levels and field gradients, in VASP (174 atoms): 980 s on 16 vCPUs (AMD EPYC).", "HSE06 ground state, with core levels and field gradients, in VASP (174 atoms): 2,585 s on 16 vCPUs (AMD EPYC)."]}